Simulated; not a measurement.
{"formula": "CaEuRh2Sn4", "space_group": "Amm2", "property": "orbital make-up of the electronic states", "method": {"name": "r²SCAN, with Löwdin's projections of the states", "program": "our DFT code", "known_error": "In our tests on 61 crystals, our DFT code and VASP agreed within 0.05 eV on a centre and 1 point on a share nine times in ten, but another choice of orbitals often changes a share by 10 to 60% of itself, and typically moves a centre by 0.1 eV, or by 0.3 for an early metal's d and 0.7 for a metal's p."}, "notes": ["Our DFT code projects the states on free atoms' orbitals, made orthogonal by Löwdin's method, and our own script averages over energy, so counts and shares are approximate.", "A shell's centre is the mean energy of the middle 80% of its filled states, over all its element's atoms, and its marks are the means around their 10% and 90% points. Its count includes its share of the bonds, so a formally empty shell has one too.", "Energies are from the Fermi level, and states are counted down to −12 eV, or −17 for Eu 5d, Sn 5s and Sn 5p. A shell may have gaps between its marks, so its centre is a mean and needn't be a level. Weight in a distant band can pull a mark far out, and the centre too.", "Densities of states are of both spins, and are converged to about 5%, except beside narrow peaks and in dips. Those at the Fermi level are averaged over about 0.1 eV, so beside a steep edge they take in its tail.", "The rest of the states lies in shells that aren't named, such as most elements' outer s, or in no orbital, as between the atoms. Most metals' empty p shells aren't projected on, so their neighbours' counts and shares take in part of that weight.", "The empty d shell of Ca is projected on for the shares, and not for the counts.", "The d shells of Ca and Eu are wide enough to take in part of the neighbours' states, so their weight in the filled states and at the Fermi level can be too high.", "These states are calculated without spin–orbit coupling, which would split Eu 4f and Sn 5p.", "The remaining notes are on the crystal's structure and ground state.", "r²SCAN puts Eu's filled 4f levels too high, which narrows the gap of a compound of divalent Eu or closes it, and its volume can be 5% too small.", "r²SCAN can choose the wrong magnetic order in a metal."], "caution": "The crystal's structure or ground state is in some doubt; see the notes after the results.", "structure": {"cell": {"a": 7.462, "b": 4.388, "c": 11.095}, "sites": [["Ca", "2a", 0, 0, 0], ["Eu", "2b", 0.5, 0, 0.1299], ["Rh", "2a", 0, 0, 0.2747], ["Rh", "2b", 0.5, 0, 0.8552], ["Sn", "4c", 0.201, 0, 0.7134], ["Sn", "4c", 0.2969, 0, 0.4183]], "relaxed_in": "r²SCAN", "starting_structure": "a calculated one from the Open Quantum Materials Database"}, "values": {"filled_shells": {"Eu 5d": {"electrons_per_atom": 1.9, "centre_eV": -3.18, "lower_mark_eV": -8.2, "upper_mark_eV": -0.4}, "Eu 4f": {"electrons_per_atom": 6.8, "centre_eV": -0.32, "lower_mark_eV": -0.5, "upper_mark_eV": -0.2}, "Rh 4d": {"electrons_per_atom": 8.5, "centre_eV": -2.46, "lower_mark_eV": -4.2, "upper_mark_eV": -1.1}, "Sn 5s": {"electrons_per_atom": 1.4, "centre_eV": -7.67, "lower_mark_eV": -9.7, "upper_mark_eV": -3.1}, "Sn 5p": {"electrons_per_atom": 2.7, "centre_eV": -3.01, "lower_mark_eV": -6.4, "upper_mark_eV": -0.7}}, "states_at_the_fermi_level_per_eV_per_atom": 0.47, "mean_states_per_eV_per_atom_in_ranges_from_the_fermi_level": {"−1.5 to 0 eV": 1.12, "−0.3 to 0 eV": 1.47, "0 to 0.3 eV": 0.42, "0 to 1.5 eV": 0.38}, "shares_at_the_fermi_level_percent": {"Sn 5p": 29, "Eu 4f": 22, "Rh 4d": 21, "Eu 5d": 10, "Ca 3d": 7, "Sn 5s": 6, "the rest": 5}, "states_at_the_fermi_level_per_eV_per_atom_of_its_element": {"Ca 3d": 0.25, "Eu 5d": 0.38, "Eu 4f": 0.83, "Rh 4d": 0.4, "Sn 5s": 0.056, "Sn 5p": 0.28}}, "ground_state": {"method": "r²SCAN", "program": "our DFT code", "energy_above_hull_meV_per_atom": 1, "magnetic_order": "antiferromagnetic", "kind_of_order_is_decided_in_this_method": false}, "notes_on_the_results": {"notes": ["Within 1.5 eV of the Fermi level the density of states, per eV and atom and averaged over about 0.1 eV, is highest (3.88) at −0.30 eV. It stays above half of that from −0.42 to −0.23 eV. Within 1.5 eV of the Fermi level it is lowest (0.31) at +0.70 eV.", "The remaining notes are on the crystal's structure and ground state.", "The magnetic order is undecided, since the lowest states are too close to rank with confidence."]}, "run_times": {"this_property": ["Our DFT code, r²SCAN single point with density of states, 2 runs (16 atoms, 7×7×7 k-mesh, 13×13×13 k-mesh for the density of states, spin-polarised): 22 min each on 16 vCPUs (Intel Xeon).", "Of these, the runs added for the analysis of the shells (methods run: r²SCAN) used 6.0 vCPU-hours.", "Of these, the runs added for the analysis of the Fermi level (methods run: r²SCAN) used 5.9 vCPU-hours.", "A calculation may also rest on runs that weren't added for it."]}}